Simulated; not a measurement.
{"property": "adsorption energy", "adsorbate": "ZrCl4", "adsorbate_name": "zirconium tetrachloride", "adsorbate_formula": "Cl4Zr", "surface": "Pt(111), with a quarter layer of O in fcc hollows (2×2)", "series": ["Adsorption of the compounds MCl4 on Pt(111), with a quarter layer of O in fcc hollows (2×2), changing the central atom M", "Adsorption of ZrCl4 on metals with adsorbed O, changing the metal, with its usual cover of O"], "definition": "The energy of the slab with one adsorbate, less those of the relaxed clean slab and the free adsorbate, so that a negative one means binding. It has no zero-point, thermal or spin–orbit term.", "method": "Plane-wave PAW DFT, with a dipole correction and Gaussian smearing of 0.2 eV, extrapolated to none. r²SCAN+rVV10 relaxed the slabs at a cutoff of 570 eV with a shifted 2×2 mesh, and their energies are single points with a Γ-centred 3×3 mesh. rev-vdW-DF2 and vdW-DF2 each relaxed the lowest structure and its references again, with no search of its own (so a looser form may be lower in it) and with the slab scaled to its own lattice, at 510 eV (570 for vdW-DF2). The free adsorbate is in a box, at Γ with 0.01 eV of smearing. The DFT code's cutoffs are the middle of a smooth edge, and its single points have its search for lower electronic states. The slab's runs have no spin.", "slab": "The slab was cut from the bulk crystal, with 4 atomic layers. The lowest 2 are held at the bulk's places. Its cell has 64 Pt and 4 O, and one adsorbate on one side, which is 0.94 per nm².", "search": "The learned potential PET-MAD with D3 and another learned potential proposed poses from 208 starts and 48 further moves. DFT took a few steps in 10 trials, and went on to relax 3. The search was for the whole molecule, and didn't look for its reactions, whose products may lie much lower. Starts were put in contact, so a barrier may lie between the gas and a structure here.", "known_errors": "This sort of face wasn't checked against measurements. On others r²SCAN+rVV10 mostly bound small adsorbates too strongly, with mean errors of 23% for atoms, radicals and CO on bare metals, 31% for other molecules there and 41% on bare conducting compounds. Against the RPA on its own structures, on Cu, Ru, Mo and TiN, r²SCAN+rVV10 bound molecules more strongly by 0.42 eV on average (44%, in 38 cases), and atoms and radicals by 0.45 eV (12%, in 17). rev-vdW-DF2 did so by 21% and 13%. In 70 random cases, two searches that were at least as thorough as this one differed by over 0.05 eV in five (by up to 1.2 eV, or about 50%), and in a sixth only one of them found a minimum with the molecule whole. So a lower structure is missed in a few per cent or more. In 25 cases, 1.3 to 2 times the area moved the energy by 0.02 eV on average (1%), and 0.19 at most. On ten metallic faces two more held layers moved CO's and O's energies by 0.06 eV on average (2%), and by 0.13 at most.", "adsorption_energy_eV": {"r²SCAN+rVV10": -2.18, "rev-vdW-DF2": -1.81, "vdW-DF2": -1.12}, "agreement": "The 3 functionals agree on the sign. They span 1.06 eV, or 49% of r²SCAN+rVV10's value.", "in_r²SCAN+rVV10": {"geometry": {"about": "A bond here is a distance within 0.4 Å of the sum of two covalent radii, or 0.3 Å with H.", "binding": "Its Zr is bonded to 1 O and 1 Pt of the surface; 3 of its Cl are each bonded to 1 Pt of the surface. Within the slab 2 Pt–O bonds opened.", "bonds_to_the_surface": {"adsorbate Zr (which had bonds to 4 Cl) to surface O (which had bonds to 3 Pt)": {"ang": [1.86], "bond_index_ICOBI": [1.32]}, "adsorbate Cl (which had bonds to 1 Zr) to surface Pt": {"ang": [2.42], "bond_index_ICOBI": [0.3]}, "adsorbate Cl (which had bonds to 1 Zr) to surface Pt (which had 1 O among its neighbours)": {"ang": [2.42, 2.46], "bond_index_ICOBI": [0.3, 0.26]}, "adsorbate Zr (which had bonds to 4 Cl) to surface Pt (which had 1 O among its neighbours)": {"ang": [3.23], "bond_index_ICOBI": [0.1]}}, "height_of_its_lowest_Cl_over_the_outermost_O_ang": 1.06, "its_most_changed_bonds_free_and_adsorbed_ang": {"Zr–Cl": [[2.324, 2.575], [2.323, 2.57], [2.323, 2.544], [2.323, 2.341]]}, "largest_move_in_the_slab_but_for_H_ang": {"O": 2.19}, "shortest_distance_to_its_periodic_images_ang": 7.16}, "parts_of_the_energy_eV": {"straining_the_slab": 2.47, "straining_the_adsorbate": 2.24, "joining_the_two_in_those_shapes": -6.89}, "rVV10's_term_within_the_whole_eV": -0.78, "bader_charges_e": {"net_on_the_adsorbate's_atoms": 0.28, "at_its_closest_bonds_before_and_after": {"surface O (which had bonds to 3 Pt)": [-0.74, -0.97], "surface Pt": [-0.06, 0.09], "adsorbate Cl (which had bonds to 1 Zr)": [-0.59, -0.5], "adsorbate Zr (which had bonds to 4 Cl)": [2.35, 2.39]}}, "dipole_of_the_free_adsorbate_debye": 0.01, "work_function_clean_and_covered_eV": [5.89, 6.14], "d_band_centre_of_the_clean_site_from_the_fermi_level_eV": {"Pt": -2.42}, "vibrations": {"about": "Harmonic and unscaled. The slab is fixed but for atoms bonded to the adsorbate (unless 6.5 or more times as heavy as their partner), so some modes are partly the slab's. The zero-point change is with all of it fixed. The adsorbed list has only modes with over 12% of their kinetic energy on the adsorbate, so it may lack the Zr–O stretching against the surface, in which mostly the slab's lighter atom moves. Modes against the surface are rough, and those under 100 cm⁻¹ aren't listed.", "free_per_cm": [425, 423, 422, 373, 105, 104, 104], "adsorbed_per_cm": [705, 402, 271, 265, 230, 226, 215, 198, 182, 132, 127], "change_of_zero_point_energy_on_adsorption_eV": 0.03}, "other_relaxed_structures": [{"binding": "Its Zr is bonded to 1 O of the surface; 2 of its Cl are each bonded to 1 Pt of the surface.", "closest_bonds": ["adsorbate Zr (which had bonds to 4 Cl) to surface O (which had bonds to 3 Pt), 2.10 Å", "adsorbate Cl (which had bonds to 1 Zr) to surface Pt, 2.45 Å"], "energy_from_the_same_zero_eV": -2.02}, {"binding": "Its Zr is bonded to 1 O and 2 Pt of the surface; 2 of its Cl are each bonded to 1 Pt of the surface. Within the slab 2 Pt–O bonds opened.", "closest_bonds": ["adsorbate Zr (which had bonds to 4 Cl) to surface O (which had bonds to 3 Pt), 1.89 Å", "adsorbate Zr (which had bonds to 4 Cl) to surface Pt (which had 1 O among its neighbours), 3.04 Å"], "energy_from_the_same_zero_eV": -2.0}], "structure": {"about": "In Å, from the slab's nearest atom, with z along the outward normal.", "cell_ang": [[11.102, 0.0, 0.0], [-5.551, 9.615, 0.0], [0.0, 0.0, 29.0]], "adsorbate": ["Zr -0.80 -1.42 0.91", "Cl -2.09 -3.55 0.42", "Cl -0.59 -1.10 3.22", "Cl 1.26 -2.89 0.47", "Cl -3.10 -0.33 0.51"], "nearest_atoms_of_the_slab": ["O 0.00 0.00 0.00", "Pt 1.20 -2.83 -1.94", "Pt -2.96 -0.44 -1.90", "Pt -1.59 -2.83 -1.88", "Pt -0.21 -0.39 -1.96", "Pt -2.95 -5.23 -2.06", "O 1.18 -6.05 -0.86", "O 3.97 -1.22 -0.85", "Pt -4.38 -2.84 -2.10", "Pt -0.27 -5.23 -2.04", "Pt -4.37 1.91 -2.02", "O -4.37 -6.05 -0.86", "Pt -5.69 -0.39 -2.01", "Pt 2.62 -5.21 -1.97", "Pt 3.97 -2.89 -1.98", "Pt 2.55 -0.38 -2.04", "Pt -1.60 1.99 -2.10"]}}, "as_the_other_functionals_relaxed_it": {"rev-vdW-DF2": {"lattice_longer_by_percent": 0.7, "bond_from_its_Zr_to_O_ang": 1.87}, "vdW-DF2": {"lattice_longer_by_percent": 4.9, "binding": "Its Zr is bonded to 1 O of the surface; 3 of its Cl are each bonded to 1 Pt of the surface. Within the slab 2 Pt–O bonds opened.", "bond_from_its_Zr_to_O_ang": 1.9}}, "orbital_levels_from_the_vacuum_eV": {"about": "An empty level within 1.2 eV of the vacuum is left out.", "r²SCAN+rVV10": {"free_adsorbate": {"highest_filled": -8.67, "lowest_empty": -3.37}}}, "runs_below": "They are those on the slab with its adsorbate, and any that ran out of memory. The references' had like inputs, and are left out with their warnings. The first steps were stopped after six on purpose, which the DFT code can call a failure.", "run_times": ["relaxations with a learned potential, and not DFT (73 atoms): 8 s on one shared H100.", "search for poses with the learned potential PET-MAD-S 1.6.0 and D3 (73 atoms): 739 s on 16 vCPUs (AMD EPYC).", "r²SCAN+rVV10 first steps from several poses in the DFT code, 3 runs (73 atoms): 990 to 1,640 s each on 8 vCPUs (Intel Xeon).", "r²SCAN+rVV10 relaxation (73 atoms): 162 s on 8 vCPUs (AMD EPYC).", "r²SCAN+rVV10 forces at displaced structures, for vibrations, in the DFT code (73 atoms): 6,094 s on 8 vCPUs (Intel Xeon).", "run in the DFT code that needed more memory: 830 s on 8 vCPUs (Intel Xeon).", "r²SCAN+rVV10 single point (73 atoms): 625 s on 16 vCPUs (Intel Xeon).", "r²SCAN+rVV10 single point, 2 runs (73 atoms): 683 to 951 s each on 8 vCPUs (Intel Xeon).", "rev-vdW-DF2 relaxation (73 atoms): 301 s on 8 vCPUs (Intel Xeon).", "rev-vdW-DF2 single point (73 atoms): 174 s on 8 vCPUs (Intel Xeon).", "vdW-DF2 relaxation (73 atoms): 471 s on 8 vCPUs (Intel Xeon).", "vdW-DF2 single point (73 atoms): 245 s on 16 vCPUs (Intel Xeon)."]}